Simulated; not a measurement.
{"formula": "TiMnPd2", "space_group": "I4/mmm", "property": "plasma frequency and Fermi velocity", "method": {"name": "r²SCAN", "program": "The DFT code and BoltzTraP2 26.3.1", "known_error": "In our tests on 28 metals, its plasma frequencies missed the measured ones by 13% in the median and were mostly too high, most of all in the magnets Fe and FeSn, at 1.7 and 2.6 times the measured."}, "notes": ["BoltzTraP2 interpolated the bands from 405 irreducible k-points. The sums over the Fermi surface are at 300 K, without spin–orbit coupling. The plasma frequency is Drude's, unscreened. All electrons are taken to have one mean free path λ, which isn't calculated. Correlations that make electrons heavier are left out.", "These are the figures of the magnetic order that is given, and can change much with that order.", "The remaining notes are on the crystal's structure and ground state.", "r²SCAN can give a metal moments that are too large, or that the real one lacks, and can choose the wrong order."], "values": {"plasma_frequency_eV": 1.97, "rms_fermi_velocity_1e5_m_per_s": 2.51, "resistivity_times_mean_free_path_1e-16_ohm_m2": 34.8, "lowest_plasma_frequency_eV": 1.79, "highest_plasma_frequency_eV": 2.05, "resistivity_times_mean_free_path_along_best_axis_1e-16_ohm_m2": 32.8, "resistivity_times_mean_free_path_along_worst_axis_1e-16_ohm_m2": 39.6}, "structure": {"cell": {"a": 4.001, "c": 7.507}, "sites": [["Ti", "2a", 0, 0, 0], ["Mn", "2b", 0, 0, 0.5], ["Pd", "4d", 0, 0.5, 0.25]], "relaxed_in": "r²SCAN", "starting_structure": "a calculated one from the Alexandria database"}, "ground_state": {"method": "r²SCAN", "program": "dft", "energy_above_hull_meV_per_atom": 18, "magnetic_order": "antiferromagnetic"}, "notes_on_the_results": {"notes": ["The plasma frequency is 2.05 eV in the ab plane and 1.79 along c, with a root mean square of 1.97. On their own k-mesh, these sums have 0.35 states per eV and atom at the Fermi level.", "The resistivity times λ is 32.8 × 10⁻¹⁶ Ω m² in the ab plane and 39.6 along c, with a harmonic mean of 34.8."]}, "run_times": {"this_property": ["r²SCAN single point with band energies, 5 runs (8 atoms, 720 k-points, spin-polarised): from 11 s (bands at 72 k-points) to 26 s (bands at 320 k-points) on 16 vCPUs (AMD EPYC), summing to 96 s.", "BoltzTraP2, band interpolation and Boltzmann transport, 3 runs (8 atoms, 16 bands): from 5 s (72 irreducible k-points) to 9 s (405 irreducible k-points) on 4 vCPUs (AMD EPYC), summing to 20 s.", "Together these used 27 vCPU-minutes."]}}